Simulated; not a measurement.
{"formula": "CsCaScBr6", "space_group": "P312", "property": "orbital make-up of the electronic states", "method": {"name": "r²SCAN+rVV10, with Löwdin's projections of the states", "program": "our DFT code", "known_error": "In our tests on 61 crystals, our DFT code and VASP agreed within 0.05 eV on a centre and 1 point on a share nine times in ten, but another choice of orbitals often changes a share by 10 to 60% of itself, and typically moves a centre by 0.1 eV, or by 0.3 for an early metal's d and 0.7 for a metal's p."}, "notes": ["Our DFT code projects the states on free atoms' orbitals, made orthogonal by Löwdin's method, and our own script averages over energy, so counts and shares are approximate.", "A shell's centre is the mean energy of the middle 80% of its filled states, over all its element's atoms, and its marks are the means around their 10% and 90% points. Its count includes its share of the bonds, so a formally empty shell has one too.", "Energies are from the valence-band top, and states are counted down to −17 eV. A shell may have gaps between its marks, so its centre is a mean and needn't be a level. Weight in a distant band can pull a mark far out, and the centre too.", "The shares of the highest filled and the lowest empty state are means over any states that are degenerate with them. Those within 0.3 eV can differ, since a flatter band nearby can outweigh that state.", "The rest of the states lies in shells that aren't named, such as most elements' outer s, or in no orbital, as between the atoms. Most metals' empty p shells aren't projected on, so their neighbours' counts and shares take in part of that weight.", "The empty d shell of Ca is projected on for the shares, and not for the counts.", "The empty d shell of Cs isn't projected on, so the other atoms' shares take in part of that weight.", "The d shells of Ca and Sc are wide enough to take in part of the neighbours' states, so their weight in the filled states can be too high.", "These states are calculated without spin–orbit coupling, which would split Br 4p and Cs 5p.", "The remaining notes are on the crystal's structure and ground state.", "The gap of a halide in r²SCAN+rVV10 is typically 25 to 35% too narrow, by our tests."], "structure": {"cell": {"a": 7.169, "c": 7.909}, "sites": [["Cs", "1a", 0, 0, 0], ["Ca", "1d", "1/3", "2/3", 0.5], ["Sc", "1f", "2/3", "1/3", 0.5], ["Br", "6l", 0.3797, 0.0227, 0.6981]], "relaxed_in": "r²SCAN+rVV10", "starting_structure": "a calculated one from the Alexandria database"}, "values": {"filled_shells": {"Cs 5p": {"electrons_per_atom": 6.0, "centre_eV": -6.28, "lower_mark_eV": -6.3, "upper_mark_eV": -6.2}, "Sc 3d": {"electrons_per_atom": 1.5, "centre_eV": null, "lower_mark_eV": null, "upper_mark_eV": -1.0}, "Br 4p": {"electrons_per_atom": 5.6, "centre_eV": -1.0, "lower_mark_eV": -2.0, "upper_mark_eV": -0.1}}, "shares_within_0.3_eV_of_the_valence_band_top_percent": {"Br 4p": 97, "Ca 3d": 1, "the rest": 1}, "shares_within_0.3_eV_of_the_conduction_band_bottom_percent": {"Sc 3d": 87, "Br 4p": 9, "Ca 3d": 1, "the rest": 3}, "shares_of_the_highest_filled_state_percent": {"Br 4p": 99, "Ca 3d": 1}, "shares_of_the_lowest_empty_state_percent": {"Sc 3d": 87, "Br 4p": 7, "Ca 3d": 2, "the rest": 5}}, "ground_state": {"method": "r²SCAN+rVV10", "program": "our DFT code", "energy_above_hull_meV_per_atom": 45, "magnetic_order": "none"}, "notes_on_the_results": {"notes": ["Part of Sc 3d lies far down, among the s bands, which pull its lower mark down to −8.2 eV, and can pull its centre too, which comes out at −1.68 eV, so neither is given as a value.", "The highest energy at which Cs 5p holds most of the states is −6.22 eV, and the next band begins 3.60 eV above that."]}, "run_times": {"this_property": ["Our DFT code, r²SCAN+rVV10 single point with density of states, 2 runs (9 atoms, 4×4×4 k-mesh, 567-point k-mesh for the density of states): 21 to 23 s each on 16 vCPUs (Intel Xeon).", "Of these, the runs added for the analysis of the shells (methods run: r²SCAN+rVV10) used 5.6 vCPU-minutes.", "Of these, the runs added for the analysis of the band edges (methods run: r²SCAN+rVV10) used 6.1 vCPU-minutes.", "A calculation may also rest on runs that weren't added for it."]}}